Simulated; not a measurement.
{"material": "amorphous SiO₂/largely crystalline HfO₂ with an oxide layer of 50% Be and 50% Ga", "family": "dipole layers between amorphous silica and largely crystalline hafnia", "design": {"dopant": "Be", "codopant": "Ga", "share": 50}, "added_cations_1e14_per_cm2": {"Be": 3.63, "Ga": 3.63}, "method": "Learned potentials made this structure. NEP89 quenched the two films, and PET-MAD relaxed them, and then, with every mass set to 25 u, melted the middle of the stack at 5000 K, held it at 3200 K for 4.5 ps, cooled it to 1400 K in 9 ps and then to 100 K, and relaxed it. r²SCAN at 500 eV (PAW, Γ point, dipole correction) then relaxed it for up to 12 steps, towards 0.12 eV/Å. Atoms tagged 0 stayed where the potentials put them, and those tagged 2 moved as one body. The undoped stacks' and crystalline oxides' values were calculated beforehand in the DFT code, with the same PAW files. A threshold shift is the vacuum step of a blank, which is the same stack with a layer of HfO₂, less this stack's.", "check_against_measurements": "This method missed its check: for six elements, differences between mean shifts were 0.32 V off, where 0.25 was allowed and predicting no change gives 0.44. That supports a large change's direction, and not its size. The other quantities are unchecked. No measured shift was compared for Be. No measured shift was compared for Ga.", "limits": "There is no silicon channel, gate metal or fixed charge, and the layer was put at the interface by hand. The potentials have no explicit long-range electrostatics. PET-MAD's energies favour large dipoles more than r²SCAN's do, so it probably exaggerates differences between layers. The slab's free faces can set its gap. The melt's height is fixed by an assumed volume for each oxide, which the added thickness mostly repeats.", "note": "This is one small glass. Its step scatters from glass to glass by 0.6 to 1.2 V, depending on the layer, so only the mean of many is a prediction. A state's shares are as the DFT code divides it among the atoms, and another division would give other shares.", "zero_of_the_shifts": "The blank only adds HfO₂ to HfO₂, which should shift nothing, yet its vacuum step lies 0.26 ± 0.05 V from that of the stack with no layer, for an unknown cause. So the zero of these shifts is unsure by about that much, and those from the blank were mostly more negative than the measured ones.", "threshold_shift_of_all_cells_V": {"mean": 0.03, "standard_error": 0.076, "cells": 126, "mean_from_the_stack_with_no_layer": 0.293}, "r2SCAN": {"vacuum_step_hafnia_less_silica_eV": -0.589, "slab_gap_eV": 3.892, "highest_filled_state_shares": {"O": 0.96, "Si": 0.0, "Hf": 0.04, "Ga": 0.0, "Be": 0.0}, "lowest_empty_state_shares": {"O": 0.58, "Si": 0.08, "Hf": 0.1, "Ga": 0.22, "Be": 0.02}, "threshold_shift_V": -1.201, "largest_force_left_eV_per_angstrom": 0.1, "dopants": {"Be": {"effective_coordination_number": 3.06, "oxygen_bond_angstrom": 1.56, "share_of_its_oxygens_on_Si": 0.75, "share_of_its_oxygens_on_Hf": 0.42}, "Ga": {"effective_coordination_number": 4.2, "oxygen_bond_angstrom": 1.876, "share_of_its_oxygens_on_Si": 0.53, "share_of_its_oxygens_on_Hf": 0.53}}, "Si_O_Si_bridges": 40, "oxygens_on_one_Si": 16, "O_O_bonds": 0}, "structure_from_the_learned_potentials": {"cell_angstrom": [10.5, 10.5, 28.0], "elements": "O O Si O Si O Si O O O O Si O Si O O Si O O O O O O Si O O O O Si O O O Si Si Si O O Si O O Si O Si O O Si Si O O Si O Si Si O Si Si O O O O O O O O O O O Si O O Si Si Hf O O Hf O Hf Hf O O O O O O Hf O Hf O O O O O Hf Hf O Hf Hf O O Hf Hf O O Hf Hf Hf O O Hf O Hf O O O O O O Hf Hf O O O Hf O Hf O O O O O O O O O O O O Hf O O O Hf Hf O O O O Ga Be Be O Be O O O O O Be Ga Ga Ga", "tags": "111000110001001010101111110011110111101001001100010100001011100110110101222222112212222211212222122111211211212111222212121211211121111121121121111111111111111111", "positions_angstrom": [[7.272, 3.045, 10.318], [2.778, 5.338, 10.077], [1.932, 8.424, 11.848], [10.055, 2.446, 8.917], [4.059, 4.326, 5.967], [10.076, 6.903, 7.758], [3.657, 5.304, 13.482], [10.069, 0.364, 12.848], [9.13, 8.247, 5.88], [6.52, 6.773, 7.721], [8.006, 0.011, 5.812], [4.748, 9.367, 10.799], [5.602, 4.932, 5.901], [1.937, 6.441, 5.659], [1.235, 7.388, 9.66], [5.473, 0.71, 6.549], [6.46, 5.848, 12.685], [7.048, 4.171, 7.953], [6.995, 6.898, 11.615], [9.766, 10.467, 7.665], [9.251, 0.423, 10.199], [5.543, 8.365, 9.789], [4.159, 0.26, 10.106], [3.98, 1.551, 9.189], [5.208, 4.639, 9.584], [9.455, 6.242, 11.551], [3.003, 5.303, 5.121], [2.064, 6.485, 7.284], [9.928, 10.069, 11.423], [9.248, 2.967, 11.798], [3.249, 2.953, 9.739], [4.842, 5.971, 12.593], [3.913, 1.186, 6.393], [8.458, 7.37, 11.088], [6.28, 3.485, 9.155], [4.365, 8.249, 14.901], [1.394, 6.874, 11.944], [9.46, 9.825, 6.175], [6.912, 4.265, 12.553], [7.665, 1.368, 8.006], [1.809, 9.397, 5.916], [8.169, 7.668, 9.525], [6.841, 5.403, 6.898], [6.835, 9.361, 7.925], [8.98, 8.789, 11.691], [10.388, 3.004, 10.473], [6.793, 7.977, 8.78], [0.389, 10.054, 5.391], [3.007, 0.001, 5.684], [5.367, 1.293, 15.809], [3.948, 2.685, 5.674], [3.679, 4.512, 9.069], [1.074, 7.456, 8.119], [0.328, 6.162, 5.354], [9.141, 1.09, 8.681], [9.542, 6.713, 6.232], [5.402, 2.184, 8.784], [3.537, 4.511, 7.447], [5.682, 9.872, 12.013], [6.705, 1.834, 16.637], [0.554, 4.49, 10.469], [3.166, 1.264, 7.839], [1.465, 8.93, 7.479], [1.072, 2.18, 11.223], [3.443, 8.556, 11.307], [2.218, 7.992, 5.154], [7.571, 9.468, 13.836], [7.563, 2.933, 11.9], [8.254, 5.712, 6.118], [7.222, 1.453, 12.459], [6.946, 0.243, 7.055], [6.596, 0.055, 13.185], [9.834, 8.764, 22.442], [2.83, 2.267, 20.873], [8.079, 4.671, 22.869], [8.082, 0.857, 21.354], [9.828, 2.269, 20.87], [4.581, 0.857, 21.357], [3.22, 3.216, 18.978], [10.25, 4.225, 16.426], [2.83, 7.515, 20.857], [1.082, 9.909, 22.874], [7.105, 4.785, 16.507], [8.085, 9.913, 22.875], [9.832, 4.988, 21.054], [6.332, 8.766, 22.446], [6.33, 10.242, 21.065], [1.083, 6.102, 21.337], [7.672, 3.499, 18.517], [7.977, 0.807, 19.239], [4.578, 9.912, 22.879], [9.638, 9.114, 18.201], [9.837, 7.515, 20.854], [2.832, 3.52, 22.455], [6.331, 3.524, 22.45], [8.079, 2.227, 22.826], [2.958, 0.088, 18.016], [9.83, 3.521, 22.452], [9.833, 10.242, 21.058], [4.54, 4.686, 14.747], [5.19, 8.524, 16.577], [0.835, 5.861, 15.622], [4.583, 2.225, 22.83], [8.575, 2.798, 14.551], [6.356, 5.281, 18.45], [1.082, 0.856, 21.352], [9.851, 0.456, 18.61], [0.963, 6.569, 19.213], [1.081, 7.466, 22.813], [9.693, 7.216, 18.519], [1.082, 4.665, 22.87], [8.538, 8.03, 15.012], [2.091, 4.099, 15.516], [5.242, 6.472, 16.995], [6.332, 4.988, 21.049], [8.084, 7.473, 22.808], [6.327, 2.268, 20.87], [2.833, 4.985, 21.056], [2.843, 6.769, 18.481], [8.082, 6.106, 21.335], [2.563, 4.799, 18.189], [4.583, 4.669, 22.871], [8.015, 6.258, 19.128], [2.831, 8.764, 22.445], [3.707, 8.687, 18.119], [8.464, 3.244, 16.486], [1.077, 2.222, 22.827], [4.648, 6.107, 19.304], [9.888, 1.755, 17.112], [1.256, 0.407, 19.223], [6.334, 7.518, 20.856], [2.062, 8.876, 13.488], [2.267, 2.144, 17.628], [5.669, 0.698, 14.349], [4.852, 0.071, 16.786], [7.149, 8.333, 16.37], [4.585, 7.472, 22.808], [5.118, 3.612, 18.548], [6.408, 1.988, 18.726], [2.831, 10.24, 21.061], [1.964, 7.036, 16.686], [4.421, 1.178, 19.163], [4.582, 6.104, 21.335], [0.992, 10.227, 14.679], [9.928, 9.373, 15.289], [10.198, 6.685, 14.102], [2.628, 6.366, 14.142], [0.942, 9.529, 11.193], [5.919, 5.679, 15.481], [3.052, 7.853, 14.313], [3.556, 3.651, 15.452], [2.95, 4.07, 12.75], [10.49, 6.552, 12.61], [0.795, 1.773, 14.663], [9.626, 6.822, 16.573], [6.979, 6.394, 14.153], [4.207, 2.359, 15.777], [2.021, 10.26, 16.31], [1.375, 6.098, 10.448], [2.197, 3.672, 11.201], [9.837, 2.056, 13.526], [1.014, 2.761, 16.323]]}, "structure_after_r2SCAN": {"cell_angstrom": [10.5, 10.5, 28.0], "elements": "O O Si O Si O Si O O O O Si O Si O O Si O O O O O O Si O O O O Si O O O Si Si Si O O Si O O Si O Si O O Si Si O O Si O Si Si O Si Si O O O O O O O O O O O Si O O Si Si Hf O O Hf O Hf Hf O O O O O O Hf O Hf O O O O O Hf Hf O Hf Hf O O Hf Hf O O Hf Hf Hf O O Hf O Hf O O O O O O Hf Hf O O O Hf O Hf O O O O O O O O O O O O Hf O O O Hf Hf O O O O Ga Be Be O Be O O O O O Be Ga Ga Ga", "tags": "111000110001001010101111110011110111101001001100010100001011100110110101222222112212222211212222122111211211212111222212121211211121111121121121111111111111111111", "positions_angstrom": [[7.253, 3.048, 10.32], [2.748, 5.313, 10.076], [1.886, 8.403, 11.841], [10.055, 2.446, 8.917], [4.059, 4.326, 5.967], [10.076, 6.903, 7.758], [3.575, 5.28, 13.498], [10.001, 0.336, 12.835], [9.13, 8.247, 5.88], [6.52, 6.773, 7.721], [8.006, 0.011, 5.812], [4.713, 9.336, 10.782], [5.602, 4.932, 5.901], [1.937, 6.441, 5.659], [1.236, 7.372, 9.655], [5.473, 0.71, 6.549], [6.396, 5.826, 12.704], [7.048, 4.171, 7.953], [6.948, 6.875, 11.64], [9.766, 10.467, 7.665], [9.216, 0.404, 10.189], [5.524, 8.348, 9.773], [4.15, 0.237, 10.084], [3.975, 1.541, 9.192], [5.193, 4.637, 9.584], [9.406, 6.208, 11.551], [3.003, 5.303, 5.121], [2.064, 6.485, 7.284], [9.88, 10.041, 11.415], [9.207, 2.929, 11.804], [3.246, 2.936, 9.748], [4.777, 5.938, 12.62], [3.913, 1.186, 6.393], [8.411, 7.341, 11.106], [6.267, 3.489, 9.153], [4.258, 8.18, 14.935], [1.343, 6.852, 11.934], [9.46, 9.825, 6.175], [6.856, 4.25, 12.549], [7.665, 1.368, 8.006], [1.809, 9.397, 5.916], [8.15, 7.64, 9.538], [6.841, 5.403, 6.898], [6.835, 9.361, 7.925], [8.936, 8.761, 11.693], [10.359, 2.993, 10.488], [6.793, 7.977, 8.78], [0.389, 10.054, 5.391], [3.007, 0.001, 5.684], [5.214, 1.224, 15.778], [3.948, 2.685, 5.674], [3.664, 4.495, 9.075], [1.074, 7.456, 8.119], [0.328, 6.162, 5.354], [9.141, 1.09, 8.681], [9.542, 6.713, 6.232], [5.392, 2.185, 8.78], [3.537, 4.511, 7.447], [5.644, 9.838, 11.992], [6.549, 1.767, 16.603], [0.516, 4.483, 10.48], [3.166, 1.264, 7.839], [1.465, 8.93, 7.479], [1.047, 2.161, 11.211], [3.396, 8.545, 11.289], [2.218, 7.992, 5.154], [7.507, 9.455, 13.827], [7.52, 2.917, 11.908], [8.254, 5.712, 6.118], [7.144, 1.441, 12.458], [6.946, 0.243, 7.055], [6.523, 0.032, 13.179], [9.616, 8.635, 22.424], [2.612, 2.138, 20.856], [7.861, 4.542, 22.851], [7.865, 0.728, 21.336], [9.611, 2.14, 20.853], [4.363, 0.728, 21.339], [3.018, 3.158, 18.978], [10.098, 4.159, 16.478], [2.613, 7.385, 20.839], [0.864, 9.78, 22.856], [6.958, 4.707, 16.521], [7.867, 9.784, 22.857], [9.615, 4.858, 21.036], [6.115, 8.636, 22.428], [6.113, 10.112, 21.047], [0.866, 5.973, 21.319], [7.457, 3.382, 18.53], [7.753, 0.685, 19.221], [4.361, 9.783, 22.862], [9.426, 9.006, 18.197], [9.619, 7.386, 20.836], [2.615, 3.391, 22.437], [6.114, 3.394, 22.432], [7.862, 2.098, 22.808], [2.766, -0.006, 18.042], [9.613, 3.392, 22.435], [9.616, 10.112, 21.04], [4.413, 4.659, 14.786], [5.051, 8.468, 16.622], [0.685, 5.798, 15.636], [4.366, 2.096, 22.812], [8.461, 2.774, 14.548], [6.158, 5.161, 18.454], [0.864, 0.727, 21.335], [9.63, 0.348, 18.604], [0.756, 6.45, 19.192], [0.864, 7.337, 22.795], [9.483, 7.107, 18.526], [0.865, 4.536, 22.852], [8.42, 7.997, 15.048], [1.93, 4.042, 15.49], [5.133, 6.422, 17.017], [6.114, 4.859, 21.031], [7.867, 7.343, 22.79], [6.11, 2.138, 20.852], [2.616, 4.856, 21.038], [2.642, 6.687, 18.485], [7.865, 5.976, 21.317], [2.383, 4.72, 18.14], [4.366, 4.54, 22.853], [7.818, 6.134, 19.122], [2.614, 8.634, 22.427], [3.54, 8.604, 18.137], [8.308, 3.168, 16.502], [0.86, 2.093, 22.809], [4.427, 5.967, 19.289], [9.689, 1.673, 17.132], [1.044, 0.3, 19.196], [6.116, 7.389, 20.838], [1.994, 8.837, 13.48], [2.101, 2.066, 17.619], [5.544, 0.637, 14.319], [4.703, 0.022, 16.784], [7.014, 8.334, 16.371], [4.368, 7.342, 22.79], [4.909, 3.492, 18.506], [6.196, 1.863, 18.695], [2.614, 10.11, 21.043], [1.807, 6.986, 16.677], [4.218, 1.068, 19.165], [4.365, 5.975, 21.318], [0.89, 10.164, 14.678], [9.825, 9.33, 15.304], [10.116, 6.648, 14.093], [2.527, 6.327, 14.134], [0.895, 9.507, 11.182], [5.807, 5.645, 15.498], [2.946, 7.804, 14.324], [3.399, 3.596, 15.433], [2.908, 4.032, 12.751], [10.444, 6.521, 12.612], [0.656, 1.702, 14.71], [9.461, 6.747, 16.562], [6.893, 6.354, 14.184], [4.058, 2.295, 15.712], [1.901, 10.162, 16.302], [1.35, 6.077, 10.451], [2.165, 3.653, 11.196], [9.723, 1.996, 13.56], [0.862, 2.712, 16.34]]}, "run_times": ["melt and quench of 2 cells with the learned potential PET-MAD, 64 runs (162 atoms): 2,162 to 5,181 s each on 4 vCPUs (AMD EPYC, Intel Xeon).", "r²SCAN relaxation, 127 runs (162 atoms): 99 to 544 s each on 16 vCPUs (AMD EPYC, Intel Xeon).", "HSE06 single point, 4 runs (162 atoms): 390 to 727 s each on 16 vCPUs (AMD EPYC, Intel Xeon)."]}